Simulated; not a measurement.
{"formula": "Li2Ag3PuO6", "space_group": "C2/m", "property": "band gap", "method": {"name": "HSE06, without phonons or spin–orbit coupling", "program": "dft", "known_error": "We have no test on such magnets, and in our tests on four magnetic dioxides of actinides HSE06 missed the measured gap by 0.3 eV on average."}, "notes": ["The least direct gap is taken within one spin.", "Spin–orbit coupling, which is left out, splits a partly filled f shell, and may change this gap markedly.", "Coordinates of k are in the reciprocal axes of the conventional cell.", "The remaining notes are on the crystal's structure and ground state.", "A partly filled 5f shell has several states in r²SCAN, and a calculation can end in one that is up to 0.1 eV per atom above the lowest, with another gap and another ranking of the magnetic orders.", "r²SCAN puts the filled 5f levels of plutonium too high and the empty ones too low, so the real gap may be much wider than r²SCAN's, as it was by 1.5 to 2 eV in our tests of three dioxides.", "r²SCAN can choose the wrong magnetic order, or give one to a crystal that really has none."], "caution": "The crystal's structure or ground state is in some doubt; see the notes after the results.", "structure": {"cell": {"a": 5.341, "b": 9.221, "c": 6.505, "beta": 106.01}, "sites": [["Li", "4g", 0, 0.1668, 0], ["Ag", "2c", 0, 0, 0.5], ["Ag", "4h", 0, 0.3363, 0.5], ["Pu", "2b", 0, 0.5, 0], ["O", "4i", 0.1243, 0, 0.8287], ["O", "8j", 0.1011, 0.3399, 0.8287]], "relaxed_in": "r²SCAN", "starting_structure": "a calculated one from the Alexandria database"}, "values": {"band_gap_eV": 1.75, "gap_type": "indirect, but nearly direct", "valence_top_at": "Γ", "conduction_bottom_at": "zone-boundary point k = (0, 1, 0)", "least_direct_gap_eV": 1.78, "least_direct_gap_at": "zone-boundary point k = (0, 1, 0)", "band_gap_with_spin_orbit_eV": null}, "ground_state": {"method": "r²SCAN", "program": "dft", "energy_above_hull_meV_per_atom": 0, "band_gap_eV": 1.04, "band_gap_with_spin_orbit_eV": 0.93, "magnetic_order": "ferromagnetic", "kind_of_order_is_decided_in_this_method": false}, "notes_on_the_results": {"notes": ["Both edges belong to the majority spin.", "HSE06 with spin–orbit coupling isn't set up here for magnets. The change that the coupling makes in r²SCAN would leave a gap of 1.64 eV, but what it does to this partly filled shell there needn't hold in HSE06.", "The remaining notes are on the crystal's structure and ground state.", "The ground state's moments on plutonium are the spins alone, without the orbital moments that spin–orbit coupling brings. The real moments on plutonium, and their order, may be quite different, or they may vanish.", "The magnetic order is undecided, since the lowest states are too close to rank with confidence.", "The gap depends on the order: in r²SCAN and on the same k-points, another state, with opposed spins and no net moment, has a gap that is 0.11 eV wider."]}, "run_times": {"this_property": ["HSE06 single point with band energies, 2 runs (12 atoms, 48 k-points, bands at 7 k-points, spin-polarised): 89 s to 3.2 min each on 16 vCPUs.", "PBEsol+U single point, 2 runs (12 atoms, 18 k-points, spin-polarised): 9 to 13 s each on 4 vCPUs (Intel Xeon).", "PBEsol+U search for the lowest filling of the orbitals (12 atoms, 18 k-points, spin-polarised, light settings): 99 s on 4 vCPUs (Intel Xeon).", "Together these used 83 vCPU-minutes."]}}